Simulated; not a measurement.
{"formula": "Y5Co2O12", "space_group": "P1", "property": "a calculation that gave no result", "of": {"calculation": "a slab", "settings": {"faces": 3, "most_electrons": 3000, "hybrid_electrons": 1200, "states": true, "thickness": 12, "hybrid": true}, "face": "(1 0 -2)", "cut": "1 of 2"}, "method": {"name": "a slab, for the crystal as relaxed in r²SCAN+U (U = 2.3 eV on Co)", "program": "dft"}, "notes": ["The remaining notes are on the crystal's structure and ground state.", "In our tests on oxides, the gap in r²SCAN with a U missed measured ones by 0.5 eV on average, and was about as often too wide as too narrow.", "r²SCAN+U can choose the wrong magnetic order, or give one to a crystal that really has none.", "With a U, an order of the d orbitals can distort a crystal far more than it really does."], "caution": "Some of these results are doubtful; see the notes after them.", "structure": {"cell": {"a": 5.716, "b": 6.695, "c": 7.147, "alpha": 105.46, "beta": 90.1, "gamma": 115.22}, "sites": [["Y", "1a", 0, 0, 0], ["Y", "1a", 0.0016, 0.9947, 0.4781], ["Y", "1a", 0.3071, 0.6119, 0.1426], ["Y", "1a", 0.6125, 0.2241, 0.2872], ["Y", "1a", 0.617, 0.227, 0.809], ["Co", "1a", 0.0725, 0.611, 0.6441], ["Co", "1a", 0.5601, 0.6114, 0.6429], ["O", "1a", 0.2084, 0.9223, 0.7202], ["O", "1a", 0.2103, 0.9157, 0.2185], ["O", "1a", 0.3107, 0.6131, 0.8162], ["O", "1a", 0.3143, 0.6094, 0.4739], ["O", "1a", 0.404, 0.3051, 0.065], ["O", "1a", 0.4091, 0.2916, 0.566], ["O", "1a", 0.7107, 0.918, 0.2212], ["O", "1a", 0.7282, 0.9311, 0.7217], ["O", "1a", 0.8115, 0.6118, 0.8172], ["O", "1a", 0.8155, 0.611, 0.4668], ["O", "1a", 0.8972, 0.3001, 0.5657], ["O", "1a", 0.9067, 0.308, 0.0683]], "relaxed_in": "r²SCAN+U (U = 2.3 eV on Co)", "starting_structure": "a guess, made by putting other elements into another crystal's structure, and relaxing or resizing it with learned potentials"}, "ground_state": {"method": "r²SCAN+U", "program": "dft", "energy_above_hull_meV_per_atom": 17, "magnetic_order": "antiferromagnetic"}, "notes_on_the_results": {"notes": ["Those differ slightly, which adds to the error of any difference between the runs, and can by itself fail a check.", "The slab of (1 0 -2) gave no values. A run needed more time or memory than it was given.", "The remaining notes are on the crystal's structure and ground state.", "The crystal's structure is within 0.1 Å of space group C2.", "The crystal's relaxation began in space group C2/m with 19 atoms in the primitive cell, and didn't keep that symmetry."]}, "run_times": {"this_calculation": ["The learned potential PET-OMat, first guess at the structure, which DFT may not use (38 atoms): 9 s on 4 vCPUs (AMD EPYC).", "The learned potential PET-OMat, screening and relaxations of candidate slabs, 4 runs: from 78 s (at most 96 atoms, 1 face) to 11 min (at most 200 atoms, 8 faces) on 16 vCPUs, summing to 19 min.", "r²SCAN+U single point, out of memory, 4 runs (spin-polarised, cell with vacuum): from 10 s (114 atoms, 15 k-points) to 15 s (114 atoms, 16 k-points) on 32 vCPUs (Intel Xeon), summing to 55 s.", "r²SCAN+U single point, with its SCF unconverged, 3 runs (114 atoms, spin-polarised, cell with vacuum): from 80 min (15 k-points) to 1.8 h (16 k-points) on 32 vCPUs (Intel Xeon), summing to 4.6 h.", "r²SCAN+U single point (114 atoms, 16 k-points, spin-polarised, cell with vacuum): 88 min on 32 vCPUs (Intel Xeon).", "r²SCAN+U single point, 9 runs (spin-polarised): from 33 s (76 atoms, 4 k-points, cell with vacuum) to 48 min (114 atoms, 36 k-points, cell with vacuum) on 16 vCPUs, summing to 2.1 h.", "r²SCAN+U single point (114 atoms, 54 k-points, spin-polarised, cell with vacuum): 34 min on 32 vCPUs (AMD EPYC).", "r²SCAN+U relaxation in a fixed cell, 3 runs (spin-polarised, 6 steps): from 2.2 min (76 atoms, 9 k-points, cell with vacuum) to 4.0 min (114 atoms, 9 k-points, cell with vacuum) on 16 vCPUs (AMD EPYC), summing to 9.2 min.", "r²SCAN+U single point with band energies, 3 runs (spin-polarised): from 22 s (38 atoms, 18 k-points, bands at 1 k-point) to 4.3 min (114 atoms, 16 k-points, bands at 14 k-points, cell with vacuum) on 16 vCPUs (AMD EPYC), summing to 5.4 min.", "HSE06 single point with band energies (38 atoms, 18 k-points, bands at 6 k-points, spin-polarised): 4.3 min on 32 vCPUs (Intel Xeon).", "HSE06 single point (76 atoms, 4 k-points, spin-polarised, cell with vacuum): 4.5 h on 32 vCPUs (Intel Xeon).", "Together these used 403 vCPU-hours."]}}